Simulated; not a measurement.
{"formula": "C3H10NI", "space_group": "P2_1/m", "property": "Bader charges", "method": {"name": "r²SCAN+rVV10, with Bader's analysis of the density", "program": "our DFT code", "known_error": "In our tests on over 100 crystals, our DFT code's and VASP's mean charges of an element differed by 0.01 e in the median, and by about 0.3 e at most, in perchlorates, where our DFT code's match a calculation with all the electrons."}, "notes": ["Sites are numbered by element in the order of the structure's list, and are given only where an element's atoms differ by 0.05 e or more.", "A Bader charge is not an oxidation state: in a salt it's usually smaller, and in an alloy it also counts how the atoms share the space.", "Our own script averages the atoms' charges, and gives any maximum of the density on a bond between two like atoms of a non-metal or metalloid to those atoms.", "The values leave out spin–orbit coupling.", "The remaining notes are on the crystal's structure and ground state.", "In a crystal of molecules, the gap in r²SCAN+rVV10 was typically 35 to 45% narrower than by G₀W₀ in our tests.", "With spin–orbit coupling a gap in r²SCAN+rVV10 is usually too narrow, so it needn't be nearer the real one than the gap without."], "structure": {"cell": {"a": 5.461, "b": 8.118, "c": 6.973, "beta": 103.44}, "sites": [["C", "2e", 0.217, 0.25, 0.1285], ["C", "4f", 0.0967, 0.5988, 0.7387], ["H", "2e", 0.0921, 0.25, -0.0181], ["H", "2e", 0.1859, 0.25, 0.4149], ["H", "4f", 0.027, -0.0082, 0.2819], ["H", "4f", 0.205, 0.6035, 0.6259], ["H", "4f", 0.223, 0.5968, 0.8849], ["H", "4f", 0.3336, 0.1396, 0.1503], ["N", "2e", 0.0604, 0.25, 0.2767], ["I", "2e", 0.5389, 0.25, 0.7025]], "relaxed_in": "r²SCAN+rVV10", "starting_structure": "a measured one from the Crystallography Open Database"}, "values": {"mean_charges_e": {"C": 0.23, "H": 0.11, "N": -1.09, "I": -0.71}, "charges_of_unlike_sites_e": {"H1": 0.07, "H2": 0.45, "H3": 0.08, "H4": 0.08, "H5": 0.07, "H6": 0.07}, "mean_basin_volumes_Å3": {"C": 9.4, "H": 5.9, "N": 9.0, "I": 54.0}}, "ground_state": {"method": "r²SCAN+rVV10", "program": "our DFT code", "energy_above_hull_meV_per_atom": 84, "magnetic_order": "none"}, "run_times": {"this_property": ["Our DFT code, r²SCAN+rVV10 single point with Bader charges (30 atoms, 120 k-points): 10 s on 16 vCPUs (AMD EPYC)."]}}